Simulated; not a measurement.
{"formula": "BaCo2Ge2", "space_group": "Fddd", "property": "relaxed structure and formation energy", "method": {"name": "r²SCAN", "program": "dft", "known_error": "On magnetic metals in our tests, it missed measured formation enthalpies by 0.08 eV per atom and volumes by 2% on average. Its competing phases and elements may have used any of our builds. Put on one zero, their energies agreed within 0.13 meV per atom in nine of ten, but about one magnetic run in fifty ended in another state."}, "notes": ["A learned potential took the relaxation's first steps, and DFT finished it. No distortion of lower symmetry was looked for, except any that an order of spins or orbitals brings, so the crystal may be unstable against one.", "The hull is built from a list of measured and predicted phases of these elements, in the same method. Most of those were relaxed by a learned potential and then loosely by DFT, which in a few left the potential's cell as it was.", "In our tests the cohesive energies of 22 transition metals missed by 0.4 eV per atom on average, and a compound carries its elements' errors in proportion.", "The states at the Fermi level are averaged over about 0.1 eV.", "The formation energy is relative to bcc Ba, ferromagnetic fcc Co (lower in r²SCAN than its usual form) and diamond Ge.", "r²SCAN puts the magnetic metals Cr, Fe and Co too low in energy beside many of their compounds, so one that has been made can seem unstable, most of all where that element is among its competing phases. In our tests, the formation energies of CoSb, Co₂P, Zr₂Co, HfCo₂, FeGe, FeSi and Cr₃Si lay about 0.1 to 0.2 eV per atom above measured ones, but those of Pt's alloys with Cr or Fe (CrPt₃, FePt, FePt₃ and Fe₃Pt) lay about as far below.", "r²SCAN can give a metal moments that are too large, or that the real one lacks, and can choose the wrong order."], "values": {"formation_energy_eV_per_atom": -0.286, "energy_above_hull_meV_per_atom": 93, "cohesive_energy_eV_per_atom": 4.14, "band_gap_eV": 0.0, "states_at_fermi_level_per_eV_per_atom": 0.47, "unenhanced_sommerfeld_coefficient_mJ_per_K2_per_mol_of_atoms": 1.1, "density_g_per_cm3": 6.74, "volume_Å3_per_atom": 19.74, "magnetic_order": "antiferromagnetic", "kind_of_order_is_decided_in_this_method": true, "net_moment_μB_per_formula_unit": 0.0, "dimensions_of_bonding": 3, "is_polar": false, "nearest_neighbours_Å": {"Co–Ge": 2.34, "Ba–Ge": 3.39}, "neighbours": {"Ba": "10 Ge (2 at 3.39, 4 at 3.44 and 4 at 3.69 Å) and 8 Co (4 at 3.42 and 4 at 3.50 Å)", "Co": "4 Ge at 2.34 Å, 3 Co (1 at 2.86 and 2 at 3.07 Å) and 4 Ba (2 at 3.42 and 2 at 3.50 Å)", "Ge": "4 Co at 2.34 Å, 5 Ba (1 at 3.39, 2 at 3.44 and 2 at 3.69 Å) and 5 Ge (2 at 3.52, 2 at 3.55 and 1 at 3.69 Å)"}, "lowest_mixture_of_other_formulas": [{"formula": "BaGe2", "space_group": "Pnma", "share_of_atoms": 0.6, "formation_energy_eV_per_atom": -0.631, "structure_is_from": "the Materials Project"}, {"formula": "Co", "share_of_atoms": 0.4}], "energy_above_that_mixture_meV_per_atom": 93}, "structure": {"origin_choice": 2, "cell": {"a": 6.388, "b": 10.47, "c": 11.808}, "sites": [["Ba", "8a", 0.125, 0.125, 0.125], ["Co", "16g", 0.125, 0.125, 0.5038], ["Ge", "16f", 0.125, 0.4486, 0.125]], "relaxed_in": "r²SCAN", "before_relaxation": {"source": "a calculated one from the Alexandria database", "space_group": "Fddd", "origin_choice": 2, "cell": {"a": 6.373, "b": 10.518, "c": 11.883}, "sites": [["Ba", "8a", 0.125, 0.125, 0.125], ["Co", "16g", 0.125, 0.125, 0.5057], ["Ge", "16f", 0.125, 0.4475, 0.125]]}}, "notes_on_the_results": {"notes": ["Another structure of this formula, one from the Materials Project in space group I4/mmm, lies 40 meV per atom below the crystal. That structure has a formation energy of −0.326 eV per atom and 20.2 Å³ per atom, and is listed with 5 atoms in its primitive cell. On its own mesh of k-points, that structure's gap is zero in r²SCAN. The Materials Project or the COD lists a sample in that space group."]}, "run_times": {"relaxation_and_ground_state": ["The learned potential PET-OMat, first guess at the structure, which DFT may not use (10 atoms): 11 s on 4 vCPUs (AMD EPYC).", "r²SCAN single point, 6 runs (10 atoms): from 25 s (192 k-points, light settings) to 88 s (192 k-points, spin-polarised, light settings) on 4 vCPUs (Intel Xeon), summing to 5.0 min.", "r²SCAN single point, 10 runs (spin-polarised): from 14 s (10 atoms, 192 k-points, light settings) to 46 s (10 atoms, 8×8×8 k-mesh) on 16 vCPUs (Intel Xeon), summing to 4.2 min.", "r²SCAN relaxation, 2 runs (10 atoms, 6×6×6 k-mesh, spin-polarised, 5 steps): 16 to 44 s each on 16 vCPUs.", "r²SCAN single point with band energies (10 atoms, 8×8×8 k-mesh, bands at 374 k-points, spin-polarised): 85 s on 16 vCPUs (Intel Xeon).", "Together these used 2.1 vCPU-hours."]}}